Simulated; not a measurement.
{"formula": "Ca3LaNi8", "space_group": "R3m", "property": "magnetic moments under pressure", "method": {"name": "r²SCAN, from cells of slightly less and more volume with the shape and atoms relaxed, at 0 K", "program": "dft", "known_error": "In our tests of r²SCAN on three strongly magnetic metals, the net moment's fall with pressure was within 12% of the measured one in two of them, but three times too small in YFe₂, and in 29 crystals whose d ln m/d ln V was 1 or more, another meta-GGA found no magnetic order in half, and typically differed by a factor of two in the rest."}, "caution": "The crystal's structure or ground state is in some doubt; see the notes after the results.", "structure": {"cell": {"a": 5.062, "c": 24.837}, "sites": [["Ca", "3a", 0, 0, 0], ["Ca", "3a", 0, 0, 0.1232], ["Ca", "3a", 0, 0, 0.4946], ["La", "3a", 0, 0, 0.6213], ["Ni", "3a", 0, 0, 0.3105], ["Ni", "3a", 0, 0, 0.8091], ["Ni", "9b", 0.166, 0.834, 0.8925], ["Ni", "9b", 0.1665, 0.8335, 0.3935]], "relaxed_in": "r²SCAN", "starting_structure": "a calculated one from the Alexandria database"}, "values": {"log_moment_slope_with_log_volume": 10.2, "hydrostatic_bulk_modulus_GPa": 101}, "ground_state": {"method": "r²SCAN", "program": "dft", "energy_above_hull_meV_per_atom": 15, "magnetic_order": "ferromagnetic", "kind_of_order_is_decided_in_this_method": false}, "notes_on_the_results": {"notes": ["With 2% less and more volume (steps of 0.02 in ln V), and the shape and atoms relaxed, in the same magnetic order, the pressure changes by +2.11 and −1.93 GPa, which is a bulk modulus of 101 GPa. Each 1% of volume changes a by 0.33% and c by 0.33%.", "The integral of the spin density's size, which is 0.11 μB per atom, changes by −20.87% when squeezed and by +19.81% when stretched, so d ln m/d ln V is 10.17. The net moment changes by −0.170 and +0.164 μB per formula unit.", "The remaining notes are on the crystal's structure and ground state.", "The magnetic order is undecided, since the lowest states are too close to rank with confidence. DFT often gives a metal weak moments that the real one lacks, so this one's may not be real."]}, "run_times": {"this_property": ["r²SCAN relaxation in a fixed cell, 5 runs (12 atoms, 500 k-points, spin-polarised): from 31 s (1 step) to 63 s (3 steps) on 16 vCPUs (AMD EPYC), summing to 3.9 min."]}}